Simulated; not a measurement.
{"material": "amorphous Sn₀.₈Al₀.₂O₁.₉ on Si₃Ge", "family": "amorphous insulators on silicon, germanium and other cubic channels", "design": {"channel": "Si3Ge", "host": "Sn", "guest": "Al", "share": 0.2, "nitrogen": 0}, "what": "one periodic stack of amorphous Sn₀.₈Al₀.₂O₁.₉ and Si₃Ge(001), with two interfaces", "formula": "Al8Sn32Ge24O92Si64", "method": "A stack is periodic, with two abrupt interfaces on Si₃Ge(001), and has no native oxide, interlayer, hydrogen or fixed charge. The insulator has just enough extra anions to take the electrons of the faces' cut bonds. The channel is an unstrained, ordered cell of eight atoms, and not a random alloy. The insulator was melted and quenched between the faces by the learned potential PET-MAD, with every mass set to 25 u, under restraints that keep the channel whole, its back bonds free of anions, the anions apart and the film unpolarised. Then r²SCAN relaxed it for up to about eight steps at one k-point, with the channel's inner planes held, and lined up the two sides by the potentials at their atoms. The insulator's edges are medians over 6 cells of the glass alone, which PET-MAD quenched and r²SCAN relaxed. They are from PBE0 with 1/ε∞ of exact exchange, in one snapshot of PET-MAD's zero-point and 300 K vibrations. The channel's edges are HSE06's at r²SCAN's lattice, with the valence edge raised as spin–orbit coupling raises r²SCAN's. The code is our DFT code, but for the channel's lattice and spin–orbit shift and the glass's ε∞, which are VASP's.", "check_against_measurements": {"summary": "This method failed its check, against internal photoemission from one group on 12 channels and photoemission from seven groups on silicon. Between channels, a change in the insulator's conduction edge over the channel's valence edge was 0.68 eV off (root mean square), where 0.5 was allowed and predicting no change gives 0.70. A change of insulator was 0.69 eV off for electrons, against 0.64, and 0.87 for holes, against 0.92. Without silica, both were about twice as far off as predicting no change. Against internal photoemission, the conduction edges of insulators other than silica lay 0.5 eV too low on silicon, on average, and 0.5 eV too high on germanium. Barriers for holes were 0.7 eV too high on average, and Al₂O₃'s and HfO₂'s on silicon 0.9 to 2.3 eV too high. Nine of the alloy channels weren't compared, SiGe among them. The channel's gap, which the barrier for electrons subtracts, is unchecked, as are the density, the permittivity and the bonds.", "properties": {}}, "caveats": ["The potential feels no long-range field, and it sets where the ions near the interface end up, and so the interface's dipole. Melting eight pairs again in r²SCAN moved their mean barriers by up to 0.7 eV, and the standard errors leave that out.", "A stack has a gap if r²SCAN gives it over 0.3 eV at its one k-point. The others are averaged in, and the mean is unsound if they are the majority.", "By our own rule, a cell is partly crystallised if its cations' strongest Bragg peak is over half a perfect crystal's. Glassy ones have 0.15 to 0.4 of it, and some lie between.", "The hybrid's gaps of these glasses can miss those of real films by about 2 eV either way. Silica's is 9.9 eV against a measured 8.9 (Afanas'ev and Stesmans, 2000)."], "this_stack": {"electron_barrier_ev": null, "hole_barrier_ev": null, "r2scan_gap_at_one_k_point_ev": 0.118}, "mean_of_all_stacks": {"electron_barrier_ev": null, "hole_barrier_ev": null, "percent_with_a_gap": 30.0}, "partly_crystallised": false, "strongest_bragg_peak_of_the_cations": 0.202, "mean_atom_of_the_channel_faces": {"bonds_to_insulator_anions": 2.25, "bonds_to_insulator_cations": 0.0, "bonds_along_the_face": 0.0, "share_with_under_four_bonds": 0.062}, "largest_force_left_ev_angstrom": 0.56, "quench_ps": 14.4, "structure_from_learned_potential": {"lattice_angstrom": [[10.99, 0.0, 0.0], [0.0, 10.99, 0.0], [0.0, 0.0, 30.953]], "sites_fractional": [["Si", 0.0085, 0.9853, 0.4511], ["Si", 0.3132, 0.3028, 0.4489], ["Si", 1.0, 0.5549, 0.4632], ["Si", 0.2051, 0.7314, 0.4523], ["Si", 0.5121, 0.0236, 0.4445], ["Si", 0.7314, 0.2134, 0.4494], ["Si", 0.5156, 0.4942, 0.4322], ["Si", 0.6932, 0.7095, 0.4458], ["Ge", 0.1471, 0.3592, 0.4008], ["Si", 0.3795, 0.1403, 0.4008], ["Ge", 0.1176, 0.8654, 0.401], ["Si", 0.3907, 0.6261, 0.3954], ["Ge", 0.6412, 0.3551, 0.3985], ["Si", 0.8787, 0.1126, 0.4064], ["Ge", 0.6134, 0.8709, 0.4014], ["Si", 0.8684, 0.625, 0.4061], ["Si", 0.9981, 0.2432, 0.359], ["Ge", 0.2502, 0.002, 0.3582], ["Si", 0.9909, 0.7446, 0.3565], ["Ge", 0.2497, 0.5033, 0.3546], ["Si", 0.5019, 0.2496, 0.3534], ["Ge", 0.7515, 0.9966, 0.3574], ["Si", 0.5016, 0.7547, 0.3518], ["Ge", 0.7569, 0.4989, 0.3563], ["Si", 0.1236, 0.1264, 0.3107], ["Si", 0.3764, 0.3736, 0.3107], ["Si", 0.1236, 0.6264, 0.3107], ["Si", 0.3764, 0.8736, 0.3107], ["Si", 0.6236, 0.1264, 0.3107], ["Si", 0.8764, 0.3736, 0.3107], ["Si", 0.6236, 0.6264, 0.3107], ["Si", 0.8764, 0.8736, 0.3107], ["Si", 0.9986, 0.0014, 0.2673], ["Si", 0.2514, 0.2486, 0.2673], ["Si", 0.9986, 0.5014, 0.2673], ["Si", 0.2514, 0.7486, 0.2673], ["Si", 0.4986, 0.0014, 0.2673], ["Si", 0.7514, 0.2486, 0.2673], ["Si", 0.4986, 0.5014, 0.2673], ["Si", 0.7514, 0.7486, 0.2673], ["Ge", 0.1236, 0.3736, 0.2229], ["Si", 0.3764, 0.1264, 0.2229], ["Ge", 0.1236, 0.8736, 0.2229], ["Si", 0.3764, 0.6264, 0.2229], ["Ge", 0.6236, 0.3736, 0.2229], ["Si", 0.8764, 0.1264, 0.2229], ["Ge", 0.6236, 0.8736, 0.2229], ["Si", 0.8764, 0.6264, 0.2229], ["Si", 0.9986, 0.2486, 0.1775], ["Ge", 0.2514, 0.0014, 0.1775], ["Si", 0.9986, 0.7486, 0.1775], ["Ge", 0.2514, 0.5014, 0.1775], ["Si", 0.4986, 0.2486, 0.1775], ["Ge", 0.7514, 0.0014, 0.1775], ["Si", 0.4986, 0.7486, 0.1775], ["Ge", 0.7514, 0.5014, 0.1775], ["Si", 0.1236, 0.1264, 0.1332], ["Si", 0.3764, 0.3736, 0.1332], ["Si", 0.1236, 0.6264, 0.1332], ["Si", 0.3764, 0.8736, 0.1332], ["Si", 0.6236, 0.1264, 0.1332], ["Si", 0.8764, 0.3736, 0.1332], ["Si", 0.6236, 0.6264, 0.1332], ["Si", 0.8764, 0.8736, 0.1332], ["Si", 0.0028, 0.999, 0.0884], ["Si", 0.2474, 0.2533, 0.0879], ["Si", 0.0019, 0.4931, 0.0892], ["Si", 0.2446, 0.753, 0.0867], ["Si", 0.4984, 0.0049, 0.092], ["Si", 0.7501, 0.2495, 0.0926], ["Si", 0.4959, 0.5062, 0.09], ["Si", 0.7552, 0.7477, 0.0868], ["Ge", 0.1194, 0.3678, 0.0375], ["Si", 0.3769, 0.127, 0.0474], ["Ge", 0.1211, 0.8809, 0.0374], ["Si", 0.3833, 0.637, 0.0441], ["Ge", 0.6207, 0.3718, 0.0505], ["Si", 0.8775, 0.1312, 0.0507], ["Ge", 0.6329, 0.8935, 0.0489], ["Si", 0.8753, 0.6037, 0.0419], ["Si", 0.9279, 0.2217, 0.9856], ["Ge", 0.2878, 0.9849, 0.9973], ["Si", 0.9919, 0.7773, 0.9855], ["Ge", 0.2583, 0.5196, 0.9924], ["Si", 0.5083, 0.2428, 0.0067], ["Ge", 0.7338, 0.0483, 0.9916], ["Si", 0.5011, 0.7813, 0.005], ["Ge", 0.7561, 0.4569, 0.9969], ["O", 0.0057, 0.8375, 0.8345], ["O", 0.053, 0.7664, 0.9384], ["Al", 0.4845, 0.5114, 0.6218], ["O", 0.3773, 0.9963, 0.819], ["Sn", 0.6606, 0.0221, 0.5951], ["Sn", 0.1355, 0.1838, 0.915], ["O", 0.3884, 0.9502, 0.6754], ["O", 0.2534, 0.1247, 0.8675], ["O", 0.0941, 0.7055, 0.5931], ["O", 0.3256, 0.4721, 0.627], ["Sn", 0.1849, 0.3017, 0.6832], ["Sn", 0.2485, 0.1274, 0.8009], ["O", 0.7804, 0.2689, 0.4951], ["Sn", 0.002, 0.7466, 0.7797], ["Sn", 0.985, 0.0854, 0.7479], ["O", 0.7819, 0.3918, 0.6671], ["Sn", 0.1037, 0.1148, 0.6059], ["O", 0.2693, 0.0436, 0.9424], ["O", 0.2577, 0.5757, 0.8506], ["Sn", 0.0455, 0.8386, 0.6327], ["O", 0.3426, 0.5512, 0.7222], ["O", 0.2701, 0.2633, 0.4963], ["Sn", 0.3983, 0.2104, 0.5901], ["O", 0.4446, 0.4936, 0.7928], ["Sn", 0.2281, 0.9099, 0.7096], ["O", 0.4314, 0.9706, 0.4831], ["O", 0.7119, 0.7797, 0.4904], ["O", 0.9449, 0.8993, 0.4904], ["O", 0.732, 0.7187, 0.8984], ["Sn", 0.943, 0.4294, 0.6368], ["Sn", 0.7576, 0.7123, 0.6077], ["O", 0.6134, 0.2322, 0.7071], ["O", 0.6117, 0.8339, 0.5973], ["O", 0.5301, 0.132, 0.8988], ["O", 0.8146, 0.0442, 0.7267], ["O", 0.2908, 0.0676, 0.7396], ["O", 0.2599, 0.3066, 0.8039], ["Sn", 0.7284, 0.659, 0.7774], ["Al", 0.5696, 0.422, 0.828], ["O", 0.4304, 0.7405, 0.8186], ["O", 0.6844, 0.7194, 0.6701], ["O", 0.2676, 0.8271, 0.8887], ["Al", 0.7058, 0.5457, 0.6731], ["O", 0.4954, 0.1666, 0.6435], ["Sn", 0.8062, 0.5069, 0.8831], ["O", 0.7611, 0.0537, 0.8575], ["O", 0.0563, 0.9498, 0.5796], ["O", 0.8695, 0.8565, 0.6465], ["O", 0.5163, 0.3572, 0.5942], ["O", 0.7493, 0.0079, 0.5413], ["O", 0.454, 0.3221, 0.9664], ["O", 0.604, 0.7205, 0.9754], ["O", 0.5947, 0.3235, 0.7822], ["O", 0.4969, 0.0655, 0.5679], ["O", 0.1082, 0.4706, 0.6726], ["Sn", 0.45, 0.119, 0.7037], ["Sn", 0.0391, 0.7719, 0.5363], ["Al", 0.1717, 0.1537, 0.5144], ["O", 0.6119, 0.1582, 0.9834], ["O", 0.0286, 0.2595, 0.6414], ["O", 0.9919, 0.6463, 0.0107], ["Sn", 0.4897, 0.4252, 0.7338], ["O", 0.0666, 0.0847, 0.8071], ["Al", 0.3112, 0.6642, 0.8974], ["O", 0.6532, 0.5661, 0.8321], ["O", 0.6389, 0.9754, 0.6618], ["O", 0.743, 0.1778, 0.6104], ["O", 0.0012, 0.4094, 0.4755], ["O", 0.3448, 0.7053, 0.4388], ["O", 0.8901, 0.3645, 0.9862], ["Sn", 0.9208, 0.1272, 0.8507], ["O", 0.0629, 0.9102, 0.7431], ["O", 0.5527, 0.4486, 0.672], ["Sn", 0.5211, 0.8208, 0.6607], ["O", 0.8448, 0.777, 0.7432], ["O", 0.9651, 0.6309, 0.5056], ["O", 0.459, 0.385, 0.8695], ["O", 0.3348, 0.8087, 0.7488], ["O", 0.4645, 0.6486, 0.9028], ["Al", 0.6481, 0.0205, 0.894], ["O", 0.9998, 0.263, 0.8794], ["Sn", 0.2582, 0.5972, 0.6657], ["O", 0.6886, 0.4462, 0.9436], ["Sn", 0.6411, 0.2887, 0.6436], ["O", 0.6628, 0.5465, 0.7324], ["O", 0.1148, 0.9944, 0.6617], ["O", 0.5828, 0.8315, 0.7262], ["Sn", 0.0893, 0.8649, 0.8877], ["O", 0.1915, 0.787, 0.501], ["O", 0.1427, 0.6456, 0.7671], ["Al", 0.8011, 0.8785, 0.5186], ["O", 0.4134, 0.4103, 0.4587], ["O", 0.6418, 0.5647, 0.6125], ["O", 0.6033, 0.5924, 0.4583], ["O", 0.401, 0.8717, 0.9816], ["O", 0.2463, 0.5939, 0.9438], ["O", 0.8648, 0.5965, 0.6469], ["Sn", 0.9236, 0.3276, 0.5259], ["O", 0.8883, 0.6176, 0.8023], ["Sn", 0.7605, 0.8819, 0.6997], ["Sn", 0.3162, 0.6355, 0.7831], ["O", 0.2547, 0.2, 0.6341], ["O", 0.8615, 0.7847, 0.5613], ["O", 0.8366, 0.139, 0.9558], ["O", 0.8515, 0.8136, 0.9813], ["O", 0.1692, 0.7567, 0.6757], ["O", 0.6934, 0.9536, 0.9439], ["O", 0.363, 0.291, 0.7127], ["O", 0.0487, 0.2084, 0.5472], ["O", 0.6837, 0.3525, 0.8659], ["Sn", 0.694, 0.1747, 0.7617], ["O", 0.1381, 0.5973, 0.4495], ["O", 0.1106, 0.0694, 0.4738], ["O", 0.4239, 0.6742, 0.6438], ["O", 0.5473, 0.0591, 0.7587], ["O", 0.093, 0.2193, 0.7302], ["O", 0.6213, 0.1173, 0.4602], ["Sn", 0.4874, 0.8836, 0.78], ["O", 0.5371, 0.9057, 0.8804], ["O", 0.0267, 0.0295, 0.8979], ["O", 0.2575, 0.0983, 0.5599], ["O", 0.2243, 0.3416, 0.9147], ["O", 0.6508, 0.8064, 0.8079], ["O", 0.0704, 0.1988, 0.9746], ["Al", 0.7236, 0.7919, 0.9482], ["Sn", 0.5772, 0.7242, 0.863], ["Sn", 0.3881, 0.9162, 0.5432], ["O", 0.8602, 0.1878, 0.789], ["Sn", 0.2807, 0.3954, 0.8585], ["O", 0.8997, 0.4322, 0.575], ["Sn", 0.378, 0.998, 0.887], ["Sn", 0.57, 0.3119, 0.9157]]}, "structure_after_r2scan": {"lattice_angstrom": [[10.99, 0.0, 0.0], [0.0, 10.99, 0.0], [0.0, 0.0, 30.953]], "sites_fractional": [["Si", 0.0049, 0.985, 0.449], ["Si", 0.3072, 0.3021, 0.4476], ["Si", 0.001, 0.5566, 0.4632], ["Si", 0.2051, 0.7307, 0.45], ["Si", 0.5077, 0.0272, 0.4459], ["Si", 0.7324, 0.2122, 0.4487], ["Si", 0.5132, 0.4932, 0.4319], ["Si", 0.6921, 0.7101, 0.4459], ["Ge", 0.1445, 0.3616, 0.4001], ["Si", 0.3786, 0.1406, 0.3993], ["Ge", 0.1164, 0.8653, 0.3998], ["Si", 0.3917, 0.6239, 0.3939], ["Ge", 0.6407, 0.355, 0.3992], ["Si", 0.8762, 0.111, 0.4055], ["Ge", 0.6089, 0.8723, 0.4019], ["Si", 0.8665, 0.625, 0.4059], ["Si", 0.9962, 0.2424, 0.3587], ["Ge", 0.2491, 0.0015, 0.3576], ["Si", 0.9899, 0.7432, 0.3559], ["Ge", 0.2508, 0.5037, 0.3541], ["Si", 0.5026, 0.2508, 0.3531], ["Ge", 0.7486, 0.9957, 0.3569], ["Si", 0.5014, 0.7545, 0.3513], ["Ge", 0.7554, 0.4989, 0.356], ["Si", 0.1236, 0.1264, 0.3107], ["Si", 0.3764, 0.3736, 0.3107], ["Si", 0.1236, 0.6264, 0.3107], ["Si", 0.3764, 0.8736, 0.3107], ["Si", 0.6236, 0.1264, 0.3107], ["Si", 0.8764, 0.3736, 0.3107], ["Si", 0.6236, 0.6264, 0.3107], ["Si", 0.8764, 0.8736, 0.3107], ["Si", 0.9986, 0.0014, 0.2673], ["Si", 0.2514, 0.2486, 0.2673], ["Si", 0.9986, 0.5014, 0.2673], ["Si", 0.2514, 0.7486, 0.2673], ["Si", 0.4986, 0.0014, 0.2673], ["Si", 0.7514, 0.2486, 0.2673], ["Si", 0.4986, 0.5014, 0.2673], ["Si", 0.7514, 0.7486, 0.2673], ["Ge", 0.1236, 0.3736, 0.2229], ["Si", 0.3764, 0.1264, 0.2229], ["Ge", 0.1236, 0.8736, 0.2229], ["Si", 0.3764, 0.6264, 0.2229], ["Ge", 0.6236, 0.3736, 0.2229], ["Si", 0.8764, 0.1264, 0.2229], ["Ge", 0.6236, 0.8736, 0.2229], ["Si", 0.8764, 0.6264, 0.2229], ["Si", 0.9986, 0.2486, 0.1775], ["Ge", 0.2514, 0.0014, 0.1775], ["Si", 0.9986, 0.7486, 0.1775], ["Ge", 0.2514, 0.5014, 0.1775], ["Si", 0.4986, 0.2486, 0.1775], ["Ge", 0.7514, 0.0014, 0.1775], ["Si", 0.4986, 0.7486, 0.1775], ["Ge", 0.7514, 0.5014, 0.1775], ["Si", 0.1236, 0.1264, 0.1332], ["Si", 0.3764, 0.3736, 0.1332], ["Si", 0.1236, 0.6264, 0.1332], ["Si", 0.3764, 0.8736, 0.1332], ["Si", 0.6236, 0.1264, 0.1332], ["Si", 0.8764, 0.3736, 0.1332], ["Si", 0.6236, 0.6264, 0.1332], ["Si", 0.8764, 0.8736, 0.1332], ["Si", 0.004, 0.0004, 0.0885], ["Si", 0.2498, 0.2483, 0.0891], ["Si", 0.9951, 0.4974, 0.0897], ["Si", 0.2428, 0.7525, 0.086], ["Si", 0.4984, 0.0064, 0.0917], ["Si", 0.7489, 0.252, 0.0924], ["Si", 0.4949, 0.5062, 0.0898], ["Si", 0.7578, 0.7471, 0.0861], ["Ge", 0.0899, 0.3404, 0.047], ["Si", 0.3732, 0.1228, 0.0462], ["Ge", 0.1152, 0.8795, 0.0359], ["Si", 0.377, 0.632, 0.0436], ["Ge", 0.617, 0.371, 0.0496], ["Si", 0.9074, 0.1618, 0.0549], ["Ge", 0.6304, 0.8903, 0.0487], ["Si", 0.8712, 0.6016, 0.0394], ["Si", 0.9192, 0.2116, 0.9835], ["Ge", 0.2839, 0.9809, 0.996], ["Si", 0.9849, 0.7756, 0.984], ["Ge", 0.2388, 0.5144, 0.991], ["Si", 0.5042, 0.2408, 0.0061], ["Ge", 0.7214, 0.0393, 0.9904], ["Si", 0.4948, 0.7753, 0.0045], ["Ge", 0.7513, 0.4523, 0.9952], ["O", 0.9934, 0.8305, 0.8342], ["O", 0.0464, 0.7688, 0.9369], ["Al", 0.4985, 0.5126, 0.6182], ["O", 0.3719, 0.999, 0.8169], ["Sn", 0.6638, 0.0257, 0.5957], ["Sn", 0.1262, 0.1847, 0.9124], ["O", 0.3792, 0.9438, 0.6721], ["O", 0.2423, 0.1218, 0.8656], ["O", 0.1229, 0.7053, 0.5878], ["O", 0.3397, 0.475, 0.6195], ["Sn", 0.1699, 0.2898, 0.6816], ["Sn", 0.2375, 0.1258, 0.7981], ["O", 0.7826, 0.269, 0.4937], ["Sn", 0.9948, 0.7425, 0.7789], ["Sn", 0.9735, 0.0813, 0.7475], ["O", 0.7902, 0.4241, 0.6644], ["Sn", 0.1114, 0.0914, 0.6057], ["O", 0.2658, 0.0412, 0.9415], ["O", 0.2473, 0.5779, 0.8503], ["Sn", 0.0338, 0.8033, 0.6321], ["O", 0.3425, 0.5519, 0.7199], ["O", 0.2627, 0.2557, 0.4933], ["Sn", 0.408, 0.2409, 0.5842], ["O", 0.4311, 0.492, 0.7923], ["Sn", 0.2161, 0.9022, 0.7066], ["O", 0.4241, 0.982, 0.4844], ["O", 0.7116, 0.7836, 0.4895], ["O", 0.9431, 0.9023, 0.4886], ["O", 0.7201, 0.7168, 0.8967], ["Sn", 0.9534, 0.4428, 0.6332], ["Sn", 0.7649, 0.7175, 0.6087], ["O", 0.6259, 0.2535, 0.707], ["O", 0.6186, 0.8339, 0.5981], ["O", 0.519, 0.1313, 0.8977], ["O", 0.8024, 0.04, 0.7276], ["O", 0.2738, 0.0634, 0.7362], ["O", 0.2495, 0.305, 0.8026], ["Sn", 0.72, 0.6612, 0.7782], ["Al", 0.5558, 0.4222, 0.8274], ["O", 0.4239, 0.7413, 0.8153], ["O", 0.6952, 0.7151, 0.6721], ["O", 0.258, 0.8285, 0.8866], ["Al", 0.6836, 0.5504, 0.6767], ["O", 0.4964, 0.1874, 0.6428], ["Sn", 0.792, 0.5069, 0.8824], ["O", 0.7517, 0.0527, 0.8588], ["O", 0.0407, 0.9322, 0.5794], ["O", 0.8631, 0.8639, 0.6456], ["O", 0.5543, 0.3697, 0.5939], ["O", 0.754, 0.0084, 0.5421], ["O", 0.4466, 0.319, 0.9661], ["O", 0.5961, 0.713, 0.9746], ["O", 0.5759, 0.319, 0.783], ["O", 0.5026, 0.0693, 0.5697], ["O", 0.1186, 0.4678, 0.6688], ["Sn", 0.423, 0.1196, 0.6958], ["Sn", 0.047, 0.7795, 0.5359], ["Al", 0.1696, 0.1429, 0.5133], ["O", 0.6074, 0.1568, 0.9823], ["O", 0.0326, 0.2634, 0.6357], ["O", 0.9873, 0.6413, 0.0074], ["Sn", 0.4809, 0.4186, 0.7332], ["O", 0.056, 0.0817, 0.8065], ["Al", 0.2983, 0.6651, 0.8971], ["O", 0.6408, 0.566, 0.8319], ["O", 0.6329, 0.9764, 0.6619], ["O", 0.7538, 0.1737, 0.6149], ["O", 0.9984, 0.4123, 0.4759], ["O", 0.3449, 0.7037, 0.4364], ["O", 0.8773, 0.3531, 0.981], ["Sn", 0.9086, 0.1286, 0.8491], ["O", 0.0546, 0.9021, 0.7432], ["O", 0.5477, 0.4555, 0.6722], ["Sn", 0.5193, 0.8238, 0.6588], ["O", 0.8369, 0.7744, 0.7434], ["O", 0.971, 0.6406, 0.5037], ["O", 0.4468, 0.3854, 0.8693], ["O", 0.3256, 0.8083, 0.747], ["O", 0.4521, 0.6506, 0.9013], ["Al", 0.6359, 0.0182, 0.8935], ["O", 0.9862, 0.2633, 0.8789], ["Sn", 0.2672, 0.5904, 0.6609], ["O", 0.678, 0.4454, 0.9427], ["Sn", 0.6531, 0.2954, 0.644], ["O", 0.6501, 0.5471, 0.7352], ["O", 0.1034, 0.9676, 0.6586], ["O", 0.5762, 0.8268, 0.7247], ["Sn", 0.0799, 0.8671, 0.886], ["O", 0.1925, 0.7918, 0.4972], ["O", 0.1353, 0.6389, 0.7688], ["Al", 0.8039, 0.8784, 0.5191], ["O", 0.408, 0.4096, 0.4573], ["O", 0.6528, 0.5739, 0.6139], ["O", 0.6017, 0.5928, 0.4574], ["O", 0.396, 0.8666, 0.9809], ["O", 0.2357, 0.5977, 0.9442], ["O", 0.9203, 0.6304, 0.6347], ["Sn", 0.9271, 0.3212, 0.5258], ["O", 0.8794, 0.6136, 0.8018], ["Sn", 0.7562, 0.8815, 0.6994], ["Sn", 0.3105, 0.6357, 0.7801], ["O", 0.2512, 0.1634, 0.6444], ["O", 0.8631, 0.7784, 0.5593], ["O", 0.8304, 0.1194, 0.9568], ["O", 0.8429, 0.8077, 0.9793], ["O", 0.166, 0.7394, 0.6754], ["O", 0.6768, 0.9467, 0.9432], ["O", 0.3529, 0.2911, 0.7122], ["O", 0.0466, 0.1983, 0.5458], ["O", 0.6717, 0.3528, 0.8654], ["Sn", 0.6777, 0.1722, 0.7605], ["O", 0.1384, 0.5961, 0.4469], ["O", 0.1055, 0.0747, 0.4689], ["O", 0.4317, 0.6736, 0.6424], ["O", 0.5274, 0.0626, 0.7504], ["O", 0.0745, 0.22, 0.7298], ["O", 0.6206, 0.1181, 0.4596], ["Sn", 0.4778, 0.8873, 0.7765], ["O", 0.5255, 0.9051, 0.8792], ["O", 0.0176, 0.0306, 0.8961], ["O", 0.2419, 0.0673, 0.5566], ["O", 0.2139, 0.3427, 0.9124], ["O", 0.6426, 0.8092, 0.8073], ["O", 0.0613, 0.1926, 0.9717], ["Al", 0.713, 0.7867, 0.947], ["Sn", 0.5642, 0.7254, 0.8614], ["Sn", 0.39, 0.9264, 0.5472], ["O", 0.8461, 0.1851, 0.7887], ["Sn", 0.2692, 0.3985, 0.8561], ["O", 0.8981, 0.4315, 0.5727], ["Sn", 0.3678, 0.9983, 0.8851], ["Sn", 0.5571, 0.3111, 0.9146]]}, "definitions": "The barrier for holes is the channel's valence edge less the insulator's, and that for electrons is the insulator's conduction edge less the channel's. By our own rule, the glass's valence edge passes over one filled level for every 20 anions, which in oxides usually puts it 0.2 to 0.7 eV under the highest, and with nitrogen can put it further. Its conduction edge passes over up to as many empty levels that are spread over fewer than ten atoms.", "notes_on_the_results": {"why_null": "Most of this design's stacks have no gap, so charge can cross their interfaces and pin the line-up. The mean barriers are left null, as are those of each stack with no gap."}, "run_times": ["r²SCAN and HSE06 on the channel's crystal in our DFT code (8 atoms): 120 s on 16 vCPUs (Intel Xeon).", "melt, quench and vibrations of the glass with PET-MAD, 6 runs (116 atoms): 1,803 to 2,078 s each on 4 vCPUs (AMD EPYC).", "r²SCAN relaxation of the glass in our DFT code, 6 runs (116 atoms): 131 to 1,586 s each on 16 vCPUs (AMD EPYC, Intel Xeon).", "levels of the glass in our DFT code, once with HSE06 and twice with dielectric-dependent PBE0, 6 runs (116 atoms): 427 to 1,094 s each on 16 vCPUs (AMD EPYC, Intel Xeon).", "melt and quench of the insulator on the channel with PET-MAD, 10 runs (220 atoms): 966 to 1,546 s each on 16 vCPUs (AMD EPYC).", "r²SCAN relaxation of the stack in our DFT code, 10 runs (220 atoms): 226 to 563 s each on 16 vCPUs (AMD EPYC, Intel Xeon)."]}